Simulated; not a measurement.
{"formula": "Mn2CuGa4", "space_group": "I4/mmm", "property": "magnetic ground state among collinear orders", "method": {"name": "r²SCAN", "program": "dft", "known_error": "On metals of V to Ni other than oxides and halides in our tests, it told rightly whether a magnet has a net moment or is an antiferromagnet in 82 of 96, made strong magnets' net moments 14% too large on average, and gave moments to 13 of 22 that have no magnetic order. Its competing phases and elements may have used any of our builds. Put on one zero, their energies agreed within 0.13 meV per atom in nine of ten, but about one magnetic run in fifty ended in another state."}, "notes": ["The moments are spins alone, and a site's is that within a sphere whose radius is about 0.4 of its atom's shortest bond.", "The polarisation is averaged over about 0.1 eV.", "Moments that are too large can reverse the polarisation's sign, as they do in iron.", "In our tests r²SCAN made most magnetic metals' net moments too large, a few by over half. A weak moment can be several times too large, and even a large one may not be real."], "caution": "Some of these results are doubtful; see the notes after them.", "structure": {"cell": {"a": 6.068, "c": 5.704}, "sites": [["Mn", "4c", 0, 0.5, 0], ["Cu", "2a", 0, 0, 0], ["Ga", "8f", 0.25, 0.25, 0.25]], "relaxed_in": "r²SCAN", "starting_structure": "a calculated one from the Alexandria database"}, "values": {"magnetic_order": "ferromagnetic", "kind_of_order_is_decided_in_this_method": false, "net_moment_μB_per_formula_unit": 6.03, "magnetisation_T": 0.67, "site_moments_μB": {"Mn": 3.21, "Cu": -0.04, "Ga": -0.09}, "spin_polarisation_at_fermi_level_percent": 0, "list_of_orders": [{"order": "parallel spins", "energy_meV_per_magnetic_atom": 0}, {"order": "spins opposed in none of the Mn–Mn pairs at 2.87 Å and 1/4 at 4.28 Å", "energy_meV_per_magnetic_atom": 22}, {"order": "spins opposed in none of the Mn–Mn pairs at 2.87 Å and all at 4.28 Å", "energy_meV_per_magnetic_atom": 26}, {"order": "spins opposed in half of the Mn–Mn pairs at 2.87 Å and all at 4.28 Å", "energy_meV_per_magnetic_atom": 54}, {"order": "spins opposed in all of the Mn–Mn pairs at 2.87 Å and all at 4.28 Å", "energy_meV_per_magnetic_atom": 142}]}, "ground_state": {"method": "r²SCAN", "program": "dft", "energy_above_hull_meV_per_atom": 79}, "notes_on_the_results": {"notes": ["By their coarse meshes of k-points, the list's energies can be several meV off.", "The magnetic order is undecided, since the lowest states are too close to rank with confidence. One of them has opposed spins and no net moment, and the values are for another.", "This is the lowest state found from ten collinear starts. The list's distances and energies, per Mn, are from rougher runs with fewer k-points, on the structure relaxed from parallel spins. With the two compared states relaxed and with the full k-points, the best other state (spins opposed in all of the pairs at 2.87 Å and none at 4.28 Å) lies 3.1 meV per Mn higher. That state (spins opposed in all of the pairs at 2.87 Å and none at 4.28 Å) ends in a cell of another shape, which differs from this one by a strain of up to 13%, so the difference isn't a coupling of the spins alone. The list leaves out further states, from +68 up.", "A start with parallel spins that is relaxed from the best other state's structure reaches no clearly lower form."]}}